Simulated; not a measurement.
{"formula": "Ba2ZnGeO", "space_group": "P2_1/m", "property": "Bader charges", "method": {"name": "r²SCAN+rVV10, with Bader's analysis of the density", "program": "our DFT code", "known_error": "In our tests on over 100 crystals, our DFT code's and VASP's mean charges of an element differed by 0.01 e in the median, and by about 0.3 e at most, in perchlorates, where our DFT code's match a calculation with all the electrons."}, "notes": ["A Bader charge is not an oxidation state: in a salt it's usually smaller, and in an alloy it also counts how the atoms share the space.", "Our own script averages the atoms' charges, and gives any maximum of the density on a bond between two like atoms of a non-metal or metalloid to those atoms.", "The remaining notes are on the crystal's structure and ground state.", "The gap of an oxide of Zn, Cd, In or tetravalent Sn in r²SCAN+rVV10 is often half the real one."], "structure": {"cell": {"a": 7.112, "b": 4.268, "c": 8.942, "beta": 108.22}, "sites": [["Ba", "2e", 0.1951, 0.25, 0.3864], ["Ba", "2e", 0.2118, 0.25, 0.9636], ["Zn", "2e", 0.5296, 0.25, 0.7511], ["Ge", "2e", 0.653, 0.25, 0.2947], ["O", "2e", 0.8272, 0.25, 0.8352]], "relaxed_in": "r²SCAN+rVV10", "starting_structure": "a calculated one from the Alexandria database"}, "values": {"mean_charges_e": {"Ba": 1.33, "Zn": 0.17, "Ge": -1.43, "O": -1.41}, "mean_basin_volumes_Å3": {"Ba": 28.1, "Zn": 18.3, "Ge": 37.8, "O": 16.7}}, "ground_state": {"method": "r²SCAN+rVV10", "program": "our DFT code", "energy_above_hull_meV_per_atom": 92, "magnetic_order": "none"}, "run_times": {"this_property": ["Our DFT code, r²SCAN+rVV10 single point with Bader charges (10 atoms, 144 k-points): 31 s on 4 vCPUs (AMD EPYC)."]}}